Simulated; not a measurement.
{"formula": "ScBO3", "space_group": "R-3c", "property": "lattice thermal conductivity", "of": {"temperature_K": 600}, "method": {"name": "the phonons' Boltzmann equation with three-phonon, four-phonon and isotope scattering, and wave-like tunnelling between branches, on forces from r²SCAN", "program": "The DFT code, phono3py 4.13 and FourPhonon 1.3, with our own scripts for the force constants", "known_error": "In our test of r²SCAN near 300 K on 44 crystals that are bonded in three dimensions, it lay typically 13% above single crystals' measured values and 50% above polycrystals', and one in ten was off by a factor of 2."}, "notes": ["The conductivity is a mean over directions, for the perfect lattice as it is at 0 K, whether or not that survives to this temperature.", "The force constants were fitted to the forces in 96 randomly displaced supercells, with Born charges found by perturbation theory with r²SCAN.", "The strongest bonds set the cubic forces' share, which says little of a loosely held atom.", "The carriers' medians are weighted by the heat that each mode carries, and that of the free path needn't be the product of the other two. These medians follow whichever modes still carry the heat, so more scattering can raise them.", "Branches are counted from the lowest at each wavevector.", "The phonons' mesh has 1,089 wavevectors, and a listed mode's share of the heat is that of all its equivalent wavevectors together. The modes nearest Γ also stand for the longer waves that the mesh misses, so their shares, and those of the lowest frequencies, depend on the mesh.", "Tunnelling between branches is in the conductivity, and is left out of the shares of the heat and of the medians.", "The grains' walls are taken to scatter every phonon. The values by axis within one grain have the bulk crystal's tunnelling.", "Wavevectors q are in the reciprocal axes of the conventional cell.", "The remaining notes are on the crystal's structure and ground state.", "The gap in r²SCAN is typically 20 to 30% too narrow, by our tests."], "structure": {"cell": {"a": 4.763, "c": 15.302}, "sites": [["Sc", "6b", 0, 0, 0], ["B", "6a", 0, 0, 0.25], ["O", "18e", 0.2893, 0, 0.25]], "relaxed_in": "r²SCAN", "starting_structure": "a measured one from the Crystallography Open Database"}, "values": {"conductivity_W_per_m_K": 8.5, "conductivity_by_axis_W_per_m_K": {"a": 8.8, "b": 8.8, "c": 8.0}, "isotopically_pure_conductivity_W_per_m_K": 8.7, "conductivity_in_100_nm_grains_W_per_m_K": 6.9, "conductivity_by_axis_within_one_100_nm_grain_W_per_m_K": {"a": 7.2, "b": 7.2, "c": 6.3}, "frequency_below_which_heat_is_carried_in_100_nm_grains_cm-1": {"50%": 150, "90%": 318}, "percent_of_heat_by_the_lowest_three_branches_in_100_nm_grains": 60, "lattice_thermal_diffusivity_mm2_per_s": 2.4, "isochoric_heat_capacity_MJ_per_m3_K": 3.5, "heat_carriers": {"median_free_path_nm": 13, "median_speed_km_per_s": 4.3, "median_lifetime_ps": 2.9, "percent_of_heat_capacity_that_carries_half_the_heat": 1.8}, "frequency_below_which_heat_is_carried_cm-1": {"50%": 135, "90%": 296}, "percent_of_heat_by_frequency_cm-1": {"0 to 50": 11, "50 to 100": 23, "100 to 150": 23, "150 to 200": 18, "200 to 250": 9, "250 to 300": 5, "300 to 350": 4, "350 to 400": 1, "400 to 450": 1, "over 450": 4}, "percent_of_heat_by_branch": {"1": 21, "2": 23, "3": 23, "4": 10, "5": 4, "6": 2, "7 to 30": 17}, "modes_that_carry_the_most_heat": [{"branch": 3, "at": "q = (1/11, 0, 0)", "equivalent_wavevectors": 6, "frequency_cm-1": 74, "speed_km_per_s": 9.9, "lifetime_ps": 8.3, "percent_of_heat": 4.2}, {"branch": 2, "at": "q = (1/11, 0, 0)", "equivalent_wavevectors": 6, "frequency_cm-1": 40, "speed_km_per_s": 5.6, "lifetime_ps": 20, "percent_of_heat": 3.1}, {"branch": 3, "at": "q = (0, 0, 1/3)", "equivalent_wavevectors": 2, "frequency_cm-1": 56, "speed_km_per_s": 7.7, "lifetime_ps": 25, "percent_of_heat": 2.8}, {"branch": 2, "at": "q = (1/11, 0, 1/3)", "equivalent_wavevectors": 6, "frequency_cm-1": 47, "speed_km_per_s": 4.5, "lifetime_ps": 25, "percent_of_heat": 2.3}, {"branch": 1, "at": "q = (0, 1/11, 1/3)", "equivalent_wavevectors": 6, "frequency_cm-1": 49, "speed_km_per_s": 4.9, "lifetime_ps": 18, "percent_of_heat": 2.0}, {"branch": 3, "at": "q = (0, 1/11, 1/3)", "equivalent_wavevectors": 6, "frequency_cm-1": 86, "speed_km_per_s": 8.0, "lifetime_ps": 6.2, "percent_of_heat": 1.8}, {"branch": 3, "at": "q = (1/11, 0, 1/3)", "equivalent_wavevectors": 6, "frequency_cm-1": 97, "speed_km_per_s": 9.2, "lifetime_ps": 4.5, "percent_of_heat": 1.7}, {"branch": 1, "at": "q = (1/11, 0, 0)", "equivalent_wavevectors": 6, "frequency_cm-1": 35, "speed_km_per_s": 4.8, "lifetime_ps": 13, "percent_of_heat": 1.6}], "heat_capacity_weighted_anharmonic_linewidth_percent_of_frequency": 2.5, "cubic_forces_at_classical_thermal_displacements_percent_of_harmonic": 19, "four_phonon_percent_of_heat_carrying_phonons_scattering": 10, "tunnelling_percent_of_conductivity": 7}, "ground_state": {"method": "r²SCAN", "program": "dft", "energy_above_hull_meV_per_atom": 0, "magnetic_order": "none"}, "notes_on_the_results": {"notes": ["The conductivity would be 11% higher without four-phonon scattering, and 1% higher in the relaxation-time approximation.", "Our own correction for the longest sound waves, which phono3py's mesh samples poorly, gives 9% of the conductivity.", "Tunnelling isn't calculated again for the mean values without four-phonon scattering, with one isotope of each element and in grains, but is held at 0.62 W/(m K).", "By the fitted force constants, the lowest optical mode at Γ is 187 cm⁻¹, with 63% of its kinetic energy on O and 36% on Sc; and the lowest mode of the waves that double the cell, at q = (0, 1/2, 1), is 122 cm⁻¹, with 74% of its kinetic energy on Sc and 22% on O.", "A separate calculation of its harmonic spectrum, by frozen waves, found no imaginary mode at its own wavevectors."]}, "run_times": {"this_property": ["Drawing of randomly displaced supercells: 1 s on 4 vCPUs (AMD EPYC).", "r²SCAN single point, 88 runs: from 8 s (30 atoms, 12 k-points) to 24 s (50 atoms, 9 k-points) on 4 vCPUs (AMD EPYC), summing to 22 min.", "r²SCAN single point, 12 runs (50 atoms, 12 k-points): 7 to 17 s each on 16 vCPUs, summing to 1.9 min.", "r²SCAN DFPT permittivity and Born charges with their ground state (10 atoms, 108 k-points, further k-points of its own for the field's response): 12 s on 4 vCPUs (AMD EPYC).", "phono3py and FourPhonon, phonon Boltzmann transport with three-phonon scattering and randomly sampled four-phonon processes, after a fit of force constants to given forces (10 atoms, 1,089 three-phonon q-points): 4.1 min on 16 vCPUs (AMD EPYC).", "Together these used 3.1 vCPU-hours."]}}